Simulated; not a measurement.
{"formula": "La2Bi2Ti3O12", "space_group": "I4/mmm", "property": "band gap", "method": {"name": "HSE06, without phonons or spin–orbit coupling, but for the values that name the coupling", "program": "dft", "known_error": "In our tests on 25 oxides of early transition metals to which it gave 2 to 4 eV, HSE06 missed the measured gap, mostly an edge of absorption, by 0.4 eV on average, and was usually too wide."}, "notes": ["The change that spin–orbit coupling makes to the gap is from HSE06 made self-consistent with it.", "Coordinates of k are in the reciprocal axes of the conventional cell."], "values": {"band_gap_eV": 3.62, "gap_type": "indirect", "valence_top_at": "zone-boundary point k = (0.5, 0, 0.5)", "conduction_bottom_at": "Γ", "least_direct_gap_eV": 3.84, "least_direct_gap_at": "zone-boundary point k = (0, 0, 1)", "band_gap_with_spin_orbit_eV": 3.59, "least_direct_gap_with_spin_orbit_eV": 3.76}, "structure": {"cell": {"a": 3.824, "c": 32.897}, "sites": [["La", "4e", 0, 0, 0.4342], ["Bi", "4e", 0, 0, 0.2883], ["Ti", "2a", 0, 0, 0], ["Ti", "4e", 0, 0, 0.1293], ["O", "4c", 0, 0.5, 0], ["O", "4d", 0, 0.5, 0.25], ["O", "4e", 0, 0, 0.0588], ["O", "4e", 0, 0, 0.183], ["O", "8g", 0, 0.5, 0.1164]], "relaxed_in": "r²SCAN", "starting_structure": "a calculated one from the Materials Project"}, "ground_state": {"method": "r²SCAN", "program": "dft", "energy_above_hull_meV_per_atom": 2, "band_gap_eV": 2.59, "band_gap_with_spin_orbit_eV": 2.59, "magnetic_order": "none"}, "run_times": {"this_property": ["HSE06 single point with band energies, 2 runs (19 atoms): 32 s (25 k-points, bands at 3 k-points) and 44 s (49 k-points, bands at 6 k-points) on 16 vCPUs.", "HSE06+SOC single point with band energies (19 atoms, 25 k-points, bands at 3 k-points): 2.0 min on 32 vCPUs (Intel Xeon).", "Together these used 86 vCPU-minutes."]}}